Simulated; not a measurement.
{"formula": "La2NiSnO6", "space_group": "P2_1/c", "property": "magnetic ordering temperature, exchange couplings and magnons", "method": {"name": "r²SCAN+U (U = 2.4 eV on Ni) fit to collinear orders' energies, with a classical Monte Carlo", "program": "The DFT code and UppASD 6.0.2", "known_error": "On oxides and fluorides with a U it was mostly too low, and came within a quarter of the measured ordering temperature for 7 of 9 in our first test but only 1 of 11 in a second, where it gave 0.1 to 2 times the measured one, and it was far too high for a ferromagnetic iodide."}, "notes": ["The couplings are from the energies of collinear orders, with the relaxed crystal held. 17 runs were made, in cells of up to 40 atoms. The k-meshes have 16 to 36 points.", "The Curie–Weiss temperature is much rougher than an ordering temperature, and can have the wrong sign where couplings compete.", "A coupling's neighbours are the number of such pairs that an atom of its first site has, on average.", "With the same couplings, quantum spins S would have mean-field and Curie–Weiss temperatures (S + 1)/S times as large as these classical ones.", "With a U the couplings and magnons may still be too strong. Classical spins order too low, which can hide that in the temperature.", "The values leave out spin–orbit coupling.", "The remaining notes are on the crystal's structure and ground state.", "In our tests on oxides of divalent Mn or Ni, the gap in r²SCAN with a U was mostly too narrow, by up to 1.8 eV.", "r²SCAN+U can choose the wrong magnetic order, or give one to a crystal that really has none."], "caution": "Some of these results are doubtful; see the notes after them.", "structure": {"cell": {"a": 5.632, "b": 5.738, "c": 9.773, "beta": 124.9}, "sites": [["La", "4e", 0.238, 0.0449, 0.7493], ["Ni", "2a", 0, 0, 0], ["Sn", "2d", 0.5, 0, 0.5], ["O", "4e", 0.1593, 0.2043, 0.4516], ["O", "4e", 0.2471, 0.7087, 0.4502], ["O", "4e", 0.3439, 0.0269, 0.2516]], "relaxed_in": "r²SCAN+U (U = 2.4 eV on Ni)", "starting_structure": "a calculated one from the Alexandria database"}, "values": {"neel_temperature_K": 4.7, "mean_field_temperature_K": 11, "curie_weiss_temperature_K": -26, "model_keeps_the_order": true, "magnon_bandwidth_meV": 4.9, "fastest_magnon_speed_km_per_s": 3.1, "mean_spins_with_what_they_induce_μB": {"Ni": 2.0}, "chief_couplings": [{"pair": "Ni–Ni", "distance_Å": 5.63, "neighbours": 2, "spins": "opposed", "J_meV": -0.39}, {"pair": "Ni–Ni", "distance_Å": 5.67, "neighbours": 4, "spins": "half opposed", "J_meV": -0.53}, {"pair": "Ni–Ni", "distance_Å": 5.69, "neighbours": 4, "spins": "half opposed", "J_meV": -0.57}, {"pair": "Ni–Ni", "distance_Å": 5.74, "neighbours": 2, "spins": "opposed", "J_meV": -0.91}, {"pair": "Ni–Ni", "distance_Å": 8.02, "neighbours": 2, "spins": "parallel", "J_meV": 0.03}, {"pair": "Ni–Ni", "distance_Å": 8.04, "neighbours": 2, "spins": "parallel", "J_meV": 0.05}]}, "ground_state": {"method": "r²SCAN+U", "program": "dft", "energy_above_hull_meV_per_atom": 4, "magnetic_order": "antiferromagnetic"}, "notes_on_the_results": {"notes": ["They are fitted to E = −Σ J e·e over pairs of unit vectors, so a positive J favours parallel spins. There are 6 couplings, out to 8.0 Å, which take in those of longer bonds. The fit misses the energies by 0.00 meV per spin, where those energies span 4.8 meV per spin.", "All of one atom's couplings add up to: Ni +2.76 meV. In such a sum each counts as positive where it favours this order. In the model, parallel spins lie 4.8 meV per spin above this order, with the structure held.", "In the model this order is stable against every small turn, so no spiral, canting or other order lies lower.", "Couplings that oppose this order cancel 44% of those that favour it. The Monte Carlo's figure is sensitive to errors in that share.", "The magnons are from linear spin-wave theory without anisotropy. The lowest branch's long waves travel at up to 0.74 km/s. Another branch, with little or no gap, reaches 3.1 km/s, by the same theory in our own scripts. The second is taken as the magnons' speed."]}, "run_times": {"this_property": ["r²SCAN+U single point, 16 runs (spin-polarised): from 10 s (20 atoms, 36 k-points) to 28 s (40 atoms, 18 k-points) on 16 vCPUs (AMD EPYC), summing to 4.7 min.", "r²SCAN+U single point (20 atoms, 36 k-points, spin-polarised): 18 s on 4 vCPUs (AMD EPYC).", "UppASD, classical Heisenberg Monte Carlo temperature scan with the model's ground state and spin waves (4 spins and 32 couplings per cell, supercells of some thousands of spins): 18 s on 16 vCPUs (AMD EPYC).", "Together these used 81 vCPU-minutes."]}}